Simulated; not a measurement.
{"formula": "K4LiRh3O8", "space_group": "R-3m", "property": "relaxed structure and formation energy", "method": {"name": "r²SCAN", "program": "dft", "known_error": "On oxides and halides in our tests, it missed measured formation enthalpies by 0.07 eV per atom and volumes by 1% on average. Its competing phases and elements may have used any of our builds. Put on one zero, their energies agreed within 0.13 meV per atom in nine of ten, but about one magnetic run in fifty ended in another state."}, "notes": ["A learned potential took the relaxation's first steps, and DFT finished it. No distortion of lower symmetry was looked for, except any that an order of spins or orbitals brings, so the crystal may be unstable against one.", "The hull is built from a list of measured and predicted phases of these elements, in the same method. Most of those were relaxed by a learned potential and then loosely by DFT, which in a few left the potential's cell as it was.", "In our tests the cohesive energies of 22 transition metals missed by 0.4 eV per atom on average, and a compound carries its elements' errors in proportion.", "A label such as K1 counts that element's sites, in the structure's order.", "The formation energy is relative to bcc K, bcc Li, fcc Rh and O₂ molecules.", "Our list of phases has no other structure of this formula, so none was compared.", "The calculation leaves out spin–orbit coupling, which is strong on Rh, and can change or remove the moments, and with them the order and any gap.", "r²SCAN can choose the wrong magnetic order, or give one to a crystal that really has none."], "caution": "Some of these results are doubtful; see the notes after them.", "values": {"formation_energy_eV_per_atom": -1.35, "energy_above_hull_meV_per_atom": 0, "cohesive_energy_eV_per_atom": 4.1, "band_gap_eV": 0.06, "density_g_per_cm3": 4.99, "volume_Å3_per_atom": 12.48, "magnetic_order": "antiferromagnetic", "kind_of_order_is_decided_in_this_method": true, "net_moment_μB_per_formula_unit": 0.0, "dimensions_of_bonding": 3, "is_polar": false, "nearest_neighbours_Å": {"Rh–O": 2.03, "Li–O": 2.18, "K–O": 2.55}, "neighbours": {"K1": "6 O at 2.55 Å", "K2": "6 O (2 at 2.62 and 4 at 2.68 Å)", "Li": "6 O at 2.18 Å [LiO₆ octahedron, angles 79 to 101°]", "Rh": "6 O (4 at 2.03 and 2 at 2.08 Å) [RhO₆ octahedron, angles 80 to 100°]", "O1": "3 Rh at 2.08 Å and 3 K at 2.62 Å", "O2": "2 Rh at 2.03 Å, 1 Li at 2.18 Å and 3 K (1 at 2.55 and 2 at 2.68 Å)"}, "shortest_distances_of_other_pairs_Å": {"K–K": 3.16, "Li–Rh": 3.16, "Rh–Rh": 3.16, "K–Li": 3.42, "K–Rh": 3.42}, "lowest_mixture_of_other_formulas": [{"formula": "KRhO2", "space_group": "R-3m", "share_of_atoms": 0.357, "formation_energy_eV_per_atom": -1.278, "structure_is_by_analogy": true}, {"formula": "K3Rh2O6", "space_group": "R-3", "share_of_atoms": 0.295, "formation_energy_eV_per_atom": -1.263, "structure_is_by_analogy": true}, {"formula": "K3LiRhO4", "space_group": "C2/c", "share_of_atoms": 0.241, "formation_energy_eV_per_atom": -1.456, "structure_is_from": "OQMD"}, {"formula": "Li2RhO3", "space_group": "C2/m", "share_of_atoms": 0.107, "formation_energy_eV_per_atom": -1.586, "structure_is_from": "the Materials Project"}], "energy_above_that_mixture_meV_per_atom": 0}, "structure": {"cell": {"a": 6.313, "c": 17.36}, "sites": [["K", "3a", 0, 0, 0], ["K", "9e", 0.5, 0, 0], ["Li", "3b", 0, 0, 0.5], ["Rh", "9d", 0.5, 0, 0.5], ["O", "6c", 0, 0, 0.2248], ["O", "18h", 0.1556, 0.8444, 0.1094]], "relaxed_in": "r²SCAN", "before_relaxation": {"source": "a calculated one from the Alexandria database", "space_group": "R-3m", "cell": {"a": 6.431, "c": 17.483}, "sites": [["K", "3a", 0, 0, 0], ["K", "9e", 0.5, 0, 0], ["Li", "3b", 0, 0, 0.5], ["Rh", "9d", 0.5, 0, 0.5], ["O", "6c", 0, 0, 0.2247], ["O", "18h", 0.1549, 0.8451, 0.1094]]}}, "notes_on_the_results": {"notes": ["Through its 6 O, Li shares edges with 6 Rh. Through its 6 O, Rh shares edges with 2 Li and 4 Rh. That count leaves out K.", "In its magnetic order, a distortion strains the crystal by up to 0.2% and shifts atoms by up to 0.02 Å, which is averaged out in the structure that is given. Before that averaging, 1/3 of Rh has 6 O (4 at 2.04 and 2 at 2.08 Å) and 2/3 has 6 O (2 at 2.01, 2 at 2.03 and 2 at 2.08 Å).", "Whether the band gap is direct is left open, since the calculated cell, of 32 atoms, is nearly 8 copies of a smaller one, whose bands it folds together.", "Without a U, the gap in r²SCAN of a compound with moments on an open d shell can be several times too narrow."]}, "run_times": {"relaxation_and_ground_state": ["The learned potential PET-MAD, first guess at the structure, which DFT may not use (16 atoms): 7 s on 4 vCPUs (AMD EPYC).", "r²SCAN single point, 4 runs (16 atoms): from 11 s (98 k-points, light settings) to 22 s (98 k-points, spin-polarised, light settings) on 4 vCPUs (Intel Xeon), summing to 60 s.", "r²SCAN single point, 9 runs (spin-polarised): from 4 s (16 atoms, 98 k-points, light settings) to 75 s (32 atoms, 64 k-points, light settings) on 16 vCPUs, summing to 4.6 min.", "r²SCAN relaxation, 5 runs (spin-polarised): from 14 s (16 atoms, 6×6×6 k-mesh, 5 steps) to 2.5 min (32 atoms, 96 k-points, 5 steps) on 16 vCPUs, summing to 6.1 min.", "r²SCAN single point with band energies, 2 runs (32 atoms, 686 k-points, spin-polarised): 4.1 min (bands at 17 k-points) and 6.7 min (bands at 185 k-points) on 16 vCPUs (Intel Xeon).", "Together these used 5.8 vCPU-hours."]}}